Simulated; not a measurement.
{"formula": "Li2TaNbO6", "space_group": "P4mm", "property": "refractive index and optical absorption", "method": {"name": "r²SCAN by independent particles, moved to HSE06's gap, without excitons, local fields, phonons or spin–orbit coupling", "program": "dft", "known_error": "In our tests on 54 crystals with direct gaps over 1.2 eV, it missed the refractive index measured below the gap by 3% on average, while Abbe numbers were about a quarter too high, and absorption near the edge was often only half the measured."}, "notes": ["The onsets share the error of HSE06's gap. In our tests on 25 oxides of early transition metals to which it gave 2 to 4 eV, HSE06 missed the measured gap, mostly an edge of absorption, by 0.4 eV on average, and was usually too wide.", "The remaining notes are on the crystal's structure and ground state.", "The gap in r²SCAN is typically 20 to 30% too narrow, by our tests."], "structure": {"cell": {"a": 5.526, "c": 4.07}, "sites": [["Li", "2c", 0.5, 0, 0], ["Ta", "1a", 0, 0, 0.2643], ["Nb", "1b", 0.5, 0.5, 0.2705], ["O", "1a", 0, 0, 0.7101], ["O", "1b", 0.5, 0.5, 0.7084], ["O", "4d", 0.25, 0.25, 0.1854]], "relaxed_in": "r²SCAN", "starting_structure": "a calculated one from the Alexandria database"}, "values": {"refractive_index_at_long_wavelengths": 1.99, "electronic_permittivity": 3.96, "refractive_index_at_589_nm": 2.04, "refractive_index_at_589_nm_by_polarisation": {"across c": 2.03, "along c": 2.05}, "birefringence_at_long_wavelengths": 0.021, "birefringence_at_589_nm": 0.016, "abbe_number": 28, "onset_of_direct_absorption_at_1_per_μm_eV": 4.47, "onset_above_band_gap_eV": 0.91, "onset_of_direct_absorption_at_10_per_μm_eV": 5.42, "direct_absorption_at_589_nm_per_μm": 0, "efficiency_of_an_ideal_solar_cell_0.5_μm_thick_by_direct_absorption_percent": 0.0}, "ground_state": {"method": "r²SCAN", "program": "dft", "energy_above_hull_meV_per_atom": 91, "magnetic_order": "none"}, "notes_on_the_results": {"notes": ["Every transition is moved up by 1.01 eV, which makes the least direct gap 3.62 eV, as in HSE06. The band gap in HSE06 is 3.56 eV, and without phonons nothing is absorbed between the two.", "The transition across r²SCAN's least direct gap, at Z, is forbidden or nearly so: its Kane energy 2|p|²/m is under 0.01 eV. The first transition at that point whose mean Kane energy is 1 eV or more lies 0.84 eV higher.", "Direct absorption that is under 1 per μm, but can still matter in a thick piece, begins at the least direct gap of 3.62 eV.", "Some polarisation reaches 1 per μm at 4.46 eV, and at 5.77 eV all of them do, a spread of 1.31 eV. By axis, it is first reached at 4.46 eV across c and 5.77 eV along c.", "Up to 11 eV, the mean ε₂, smoothed, has peaks of 8.3 at 7.5 eV and 4.4 at 10.1 eV."]}, "run_times": {"this_property": ["HSE06 single point with band energies (10 atoms, 64 k-points, bands at 2 k-points): 12 s on 16 vCPUs (AMD EPYC).", "r²SCAN single point with independent-particle optics, 2 runs (10 atoms, 175 k-points): 11 s (1 k-point for the optics, 26 empty bands) and 1.8 min (39 empty bands) on 4 vCPUs (AMD EPYC).", "Together these used 11 vCPU-minutes."]}}